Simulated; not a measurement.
{"formula": "Zr2NbC3", "space_group": "Pnma", "property": "electric field gradients and quadrupole couplings", "method": {"name": "r²SCAN", "program": "dft", "known_error": "In our tests on 74 crystals, 83 quadrupole couplings of various elements lay typically 10% from the measured ones, and within 25% four times in five, though small ones can be far off."}, "notes": ["The gradients are for atoms at rest. Vzz is the tensor's principal value of largest size. A coupling is the size of eQVzz/h, for the isotope's tabulated quadrupole moment Q (Stone, IAEA, INDC(NDS)-0833, 2021). A site's number counts its element's sites in the structure's order."], "caution": "Some of these results are doubtful; see the notes after them.", "values": {"sites": {"Zr1": {"Vzz_1e21_V_per_m2": 1.67, "asymmetry": 0.28, "isotope": "91Zr", "quadrupole_coupling_size_MHz": 7.1, "highest_NQR_line_MHz": 2.1}, "Zr2": {"Vzz_1e21_V_per_m2": 1.08, "asymmetry": 0.35, "isotope": "91Zr", "quadrupole_coupling_size_MHz": 4.59, "highest_NQR_line_MHz": 1.35}, "Nb": {"Vzz_1e21_V_per_m2": 2.84, "asymmetry": 0.87, "Vzz_axis": "along b (towards a neighbouring C)", "isotope": "93Nb", "quadrupole_coupling_size_MHz": 22.0, "highest_NQR_line_MHz": 3.43}, "C1": {"Vzz_1e21_V_per_m2": 0.11, "asymmetry": 0.02}, "C2": {"Vzz_1e21_V_per_m2": 0.34, "asymmetry": 0.04}, "C3": {"Vzz_1e21_V_per_m2": 0.38, "asymmetry": 0.75}}}, "structure": {"cell": {"a": 6.544, "b": 4.632, "c": 9.813}, "sites": [["Zr", "4c", 0.1239, 0.25, 0.2492], ["Zr", "4c", 0.1269, 0.25, 0.9167], ["Nb", "4c", 0.1245, 0.25, 0.5836], ["C", "4c", 0.3688, 0.25, 0.4196], ["C", "4c", 0.3754, 0.25, 0.7502], ["C", "4c", 0.3801, 0.25, 0.0805]], "relaxed_in": "r²SCAN", "starting_structure": "a calculated one from the Alexandria database"}, "ground_state": {"method": "r²SCAN", "program": "dft", "energy_above_hull_meV_per_atom": 14, "magnetic_order": "none"}, "notes_on_the_results": {"notes": ["By Löwdin's projections, Nb's d orbitals hold 3.82 electrons, and dxy + dx²−y² − (dxz + dyz)/2 − dz² is +0.03, with z along the axis of Vzz. These counts move charge from anions to cations, so they compare only between sites with like neighbours, and to about 0.03 electron. A positive imbalance makes Vzz more positive, but uneven p orbitals, which aren't counted, often outweigh it.", "At Zr1, Zr2, C1, C2 and C3, a coarser mesh of k-points may change the gradient by up to a quarter, or by 0.04 × 10²¹ V/m² where it is small.", "Where the asymmetry is near 1, Vzz's sign and axis say little."]}, "run_times": {"this_property": ["r²SCAN single point with electric field gradients, 2 runs (24 atoms): 10 s (288 k-points) and 16 s (660 k-points) on 16 vCPUs (AMD EPYC).", "r²SCAN single point (24 atoms, 288 k-points): 18 s on 16 vCPUs (AMD EPYC).", "Together these used 12 vCPU-minutes."]}}